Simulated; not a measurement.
{"formula": "Sr2CaAg3Sn4", "space_group": "P-4m2", "property": "electric field gradients and quadrupole couplings", "method": {"name": "r²SCAN", "program": "dft", "known_error": "In our tests on 74 crystals, 83 quadrupole couplings of various elements lay typically 10% from the measured ones, and within 25% four times in five, though small ones can be far off."}, "notes": ["The gradients are for atoms at rest. Vzz is the tensor's principal value of largest size. A coupling is the size of eQVzz/h, for the isotope's tabulated quadrupole moment Q (Stone, IAEA, INDC(NDS)-0833, 2021). A site's number counts its element's sites in the structure's order.", "Spin–orbit coupling is left out, which can move the gradients at and beside Sn. In our tests it moved some heavy elements' by next to nothing, and Bi's in Bi₂Se₃ by over half."], "caution": "Some of these results are doubtful; see the notes after them.", "structure": {"cell": {"a": 4.573, "c": 13.084}, "sites": [["Sr", "2g", 0, 0.5, 0.2684], ["Ca", "1a", 0, 0, 0], ["Ag", "1b", 0.5, 0.5, 0], ["Ag", "2g", 0, 0.5, 0.635], ["Sn", "1c", 0.5, 0.5, 0.5], ["Sn", "1d", 0, 0, 0.5], ["Sn", "2g", 0, 0.5, 0.8438]], "relaxed_in": "r²SCAN", "starting_structure": "a calculated one from the Alexandria database"}, "values": {"sites": {"Sr": {"Vzz_1e21_V_per_m2": 2.81, "asymmetry": 0.51, "isotope": "87Sr", "quadrupole_coupling_size_MHz": 20.8, "highest_NQR_line_MHz": 3.38}, "Ca": {"Vzz_1e21_V_per_m2": -1.48, "asymmetry": 0.0, "Vzz_axis": "along c", "isotope": "43Ca", "quadrupole_coupling_size_MHz": 1.46, "highest_NQR_line_MHz": 0.313}, "Ag1": {"Vzz_1e21_V_per_m2": -4.67, "asymmetry": 0.0}, "Ag2": {"Vzz_1e21_V_per_m2": -6.25, "asymmetry": 0.17}, "Sn1": {"Vzz_1e21_V_per_m2": -16.2, "asymmetry": 0.0}, "Sn2": {"Vzz_1e21_V_per_m2": -18.0, "asymmetry": 0.0}, "Sn3": {"Vzz_1e21_V_per_m2": 17.0, "asymmetry": 0.18}}}, "ground_state": {"method": "r²SCAN", "program": "dft", "energy_above_hull_meV_per_atom": 103, "magnetic_order": "none"}, "notes_on_the_results": {"notes": ["At Sr, Ag1, Ag2, Sn1, Sn2 and Sn3, a coarser mesh of k-points may change the gradient by up to a quarter, or by 0.04 × 10²¹ V/m² where it is small."]}, "run_times": {"this_property": ["r²SCAN single point with electric field gradients, 2 runs (10 atoms): 16 s (726 k-points) and 61 s (1,568 k-points) on 16 vCPUs (Intel Xeon)."]}}